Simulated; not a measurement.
{"formula": "CuS2F", "space_group": "C222_1", "property": "lattice thermal conductivity", "of": {"temperature_K": 600}, "method": {"name": "the phonons' Boltzmann equation with three-phonon, four-phonon and isotope scattering but none by electrons, and wave-like tunnelling between branches, on forces from r²SCAN+rVV10", "program": "The DFT code, phono3py 4.13 and FourPhonon 1.3, with our own scripts for the force constants", "known_error": "In our tests near 300 K, some in PBEsol, crystals that were too anharmonic for this method or had imaginary modes came out at 0.3 to 4 times the measured value."}, "notes": ["The crystal is taken as perfectly ordered, and any mixing of its elements on one kind of site, as in a solid solution, would usually lower the conductivity, and greatly if their masses differ widely.", "The supercells' electrons are smeared by 0.2 eV, which weakens any anomaly that comes from the Fermi surface.", "Wavevectors q are in the reciprocal axes of the conventional cell."], "caution": "Some of these results are doubtful; see the notes after them.", "values": {"conductivity_W_per_m_K": null}, "structure": {"cell": {"a": 7.384, "b": 6.614, "c": 5.152}, "sites": [["Cu", "4a", 0.1818, 0, 0], ["S", "8c", 0.1278, 0.3584, 0.7884], ["F", "4b", 0, 0.0987, 0.25]], "relaxed_in": "r²SCAN+rVV10", "starting_structure": "a calculated one from the Alexandria database"}, "ground_state": {"method": "r²SCAN+rVV10", "program": "dft", "energy_above_hull_meV_per_atom": 36, "magnetic_order": "none"}, "notes_on_the_results": {"notes": ["The conductivity isn't settled, since at 600 K the calculated widths of its phonons are on average 13.5% of their frequencies, and we trust this perturbation theory only up to 8%. Without four-phonon scattering, whose calculated rates are unsure once they are so high, the mean width would be 5.0%. The fitted force constants give no imaginary phonon.", "The solution itself came to 0.85 W/(m K), as a mean over directions. That and the figures below may be far off, and count as no values. In our tests, crystals that were too anharmonic mostly came out at 0.4 to 0.9 times their measured conductivities, but CuI at 4 times. The force constants were fitted to the forces in 178 randomly displaced supercells, without the long-range forces of Born charges, which need a gap.", "By direction, the solution came to 1.19 W/(m K) along a, 0.45 along b and 0.93 along c.", "In r²SCAN+rVV10 the crystal has no gap, or one of under 0.1 eV. Heat that electrons carry, which is most of a good metal's, is left out, and so is their scattering of phonons. In our test, InAs, InSb and black phosphorus, whose calculated gaps are under 0.1 eV, came within 13% of their measured conductivities. Cu, TiC and θ-TaN came within 15% of the lattice's part in published calculations that have that scattering, but W was 4 times as high. Al was about 2 to 3.5 times as high as published even without it. TiN, HfN, TaC and NbC, which were checked for their high values, were 4 to 9 times as high as published lattice parts.", "The heat capacity is 2.54 MJ/(m³ K). In displacements as large as classical thermal motion's, the cubic forces are 27% of the harmonic ones. The strongest bonds set that figure, which says little of a loosely held atom. Over all the modes, most of which carry little heat, the phonons' widths are on average 13.5% of their frequencies, and would be 5.0% without four-phonon scattering. Four-phonon collisions make 38% of the scattering of those that carry the heat.", "Half of the heat is carried by phonons below 49 cm⁻¹, and nine tenths below 212, in a spectrum that reaches 652 and whose widest gap runs from 437 to 612. Half is carried by free paths of over 3.2 nm, in modes that hold 0.88% of the heat capacity. Half is carried by phonons that are faster than 2.3 km/s, and half by those that live longer than 1.2 ps. These medians follow whichever modes still carry the heat, so more scattering can raise them. Those figures are of the mean over directions. In the worst one, half of the heat is carried by modes that hold 0.19% of the heat capacity, and the carriers' velocities have a median component that way of 1.6 km/s, and their lifetimes a median of 2.5 ps. In the best, those are 0.52%, 2.1 km/s and 1.0 ps.", "By frequency, in steps of 50 cm⁻¹ from zero, the shares of the heat are 51, 18, 15, 6, 3 and 5%, with 2% above 300. By branch, counted from the lowest at each wavevector, the first 6 carry 24, 24, 15, 6, 5 and 5%, and the other 18 together 22%.", "These are the 8 modes with the largest shares of the heat on this mesh of 1,386 wavevectors, each with its number of equivalent wavevectors, its frequency, speed and lifetime, and their joint share: branch 2 at q = (1/7, 0, 1/11), ×4, 26 cm⁻¹, 3.0 km/s, 13 ps, 3.2%; branch 1 at q = (0, 1/9, 0), ×2, 13 cm⁻¹, 2.4 km/s, 38 ps, 3.0%; branch 1 at q = (1/7, 0, 0), ×2, 15 cm⁻¹, 2.3 km/s, 30 ps, 2.7%; branch 2 at q = (0, 1/9, 1/11), ×4, 24 cm⁻¹, 3.0 km/s, 10 ps, 2.5%; branch 3 at q = (1/7, 1/9, 0), ×4, 48 cm⁻¹, 6.3 km/s, 1.9 ps, 2.1%; branch 2 at q = (0, 0, 1/11), ×2, 20 cm⁻¹, 3.4 km/s, 11 ps, 1.9%; branch 2 at q = (1/7, 1/9, 1/11), ×8, 32 cm⁻¹, 2.9 km/s, 4.5 ps, 1.9%; branch 1 at q = (1/7, 1/9, 1/11), ×8, 21 cm⁻¹, 2.3 km/s, 7.0 ps, 1.8%. The modes nearest Γ also stand for the longer waves that the mesh misses, so their shares, and those of the lowest frequencies, depend on the mesh. The four-phonon rates are sampled at random, so the lifetime and share of a mode that is scattered mostly that way can be far off.", "It would be 81% higher without four-phonon scattering, the same with one isotope of each element, and the same by relaxation times, which treat every collision as resisting the flow. The rise without four-phonon scattering is more than those collisions' share suggests, partly since it rests on modes with little other scattering, which are sampled coarsely. Tunnelling between modes gives 35% of it, or 0.30 W/(m K), which is left out of the shares of the heat above. Our own correction for the longest sound waves, which phono3py's mesh samples poorly, gives 8% of the conductivity. In grains of 100 nm, whose walls scatter every phonon, it is 0.79 W/(m K), or 93% as much. That includes 0.30 W/(m K) of tunnelling, which was calculated again with the walls' scattering added to the modes' widths. Of the heat in those grains, tunnelling aside, half is carried below 66 cm⁻¹ and nine tenths below 228, and the lowest three branches carry 57%. With tunnelling, the conductivity within such a grain is 1.12 W/(m K) along a, 0.40 along b and 0.86 along c. Tunnelling isn't calculated again for the mean values without four-phonon scattering and with one isotope of each element, but is held at 0.30 W/(m K).", "By the fitted force constants, the lowest optical mode at Γ is 62 cm⁻¹, moving the atoms mostly along b, with 92% of its kinetic energy on Cu; and the lowest mode of the waves that double the cell, at q = (0, 0, 1/2), is 59 cm⁻¹, moving the atoms mostly along b, with 83% of its kinetic energy on Cu and 14% on S. A mode can be low because its atoms are heavy, so these shares needn't show which atom is held most loosely.", "At 600 K its phonons are strongly damped. Heat then also shifts their frequencies, which is left out, and can change the value by a third or more.", "A separate calculation of its harmonic spectrum, by frozen waves, found no imaginary mode at its own wavevectors.", "The remaining notes are on the crystal's structure and ground state.", "The crystal's strongest bonds, judged by their lengths, formed layers before its relaxation, and now form a three-dimensional network."]}, "run_times": {"this_property": ["Drawing of randomly displaced supercells: 1 s on 4 vCPUs (AMD EPYC).", "r²SCAN+rVV10 single point, 182 runs: from 8 s (24 atoms, 48 k-points) to 44 s (40 atoms, 80 k-points) on 16 vCPUs (AMD EPYC), summing to 49 min.", "phono3py and FourPhonon, phonon Boltzmann transport with three-phonon scattering and randomly sampled four-phonon processes, after a fit of force constants to given forces (8 atoms, 1,386 three-phonon q-points): 3.9 min on 16 vCPUs (AMD EPYC).", "Together these used 14 vCPU-hours."]}}